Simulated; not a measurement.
{"formula": "Ca2Ir2Zn3Al", "space_group": "Cm", "property": "Bader charges", "method": {"name": "r²SCAN, with Bader's analysis of the density", "program": "our DFT code", "known_error": "In our tests on over 100 crystals, our DFT code's and VASP's mean charges of an element differed by 0.01 e in the median, and by about 0.3 e at most, in perchlorates, where our DFT code's match a calculation with all the electrons."}, "notes": ["Sites are numbered by element in the order of the structure's list, and are given only where an element's atoms differ by 0.05 e or more.", "A Bader charge is not an oxidation state: in a salt it's usually smaller, and in an alloy it also counts how the atoms share the space.", "Our own script averages the atoms' charges, and gives any maximum of the density on a bond between two like atoms of a non-metal or metalloid to those atoms.", "Electrons between the atoms, as in an electride, count as an atom's unless the density has a maximum there.", "The values leave out spin–orbit coupling."], "structure": {"cell": {"a": 10.495, "b": 4.102, "c": 7.185, "beta": 90.43}, "sites": [["Ca", "2a", 0, 0, 0], ["Ca", "2a", 0.1184, 0, 0.5045], ["Ir", "2a", 0.2766, 0, 0.0088], ["Ir", "2a", 0.8341, 0, 0.5068], ["Zn", "2a", 0.398, 0, 0.6961], ["Zn", "2a", 0.4016, 0, 0.3171], ["Zn", "2a", 0.7133, 0, 0.8112], ["Al", "2a", 0.7324, 0, 0.1946]], "relaxed_in": "r²SCAN", "starting_structure": "a calculated one from the Open Quantum Materials Database"}, "values": {"mean_charges_e": {"Ca": 1.39, "Ir": -2.13, "Zn": -0.01, "Al": 1.49}, "charges_of_unlike_sites_e": {"Ir1": -2.33, "Ir2": -1.93}, "mean_basin_volumes_Å3": {"Ca": 14.2, "Ir": 29.8, "Zn": 18.3, "Al": 11.7}}, "ground_state": {"method": "r²SCAN", "program": "our DFT code", "energy_above_hull_meV_per_atom": 100, "magnetic_order": "none"}, "run_times": {"this_property": ["Our DFT code, r²SCAN single point with Bader charges (8 atoms, 576 k-points): 40 s on 16 vCPUs (Intel Xeon)."]}}